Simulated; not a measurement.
{"formula": "Sc2AuAl3", "space_group": "Pmm2", "property": "relaxed structure and formation energy", "method": {"name": "r²SCAN", "program": "our DFT code", "known_error": "On alloys and other crystals with few anions or none in our tests, it missed measured formation enthalpies by 0.05 eV per atom and volumes by 1.5% on average. Its competing phases and elements may have used any of our builds. Put on one zero, their energies agreed within 0.13 meV per atom in nine of ten, but about one magnetic run in fifty ended in another state."}, "notes": ["A learned potential took the relaxation's first steps, and DFT finished it. No distortion of lower symmetry was looked for, except any that an order of spins or orbitals brings, so the crystal may be unstable against one.", "The values with spin–orbit coupling rest on a further run, with no atom moved. All the others leave it out. In our tests on six compounds, our DFT code and VASP differed by 0.01 eV per atom on average in the coupling's effect on the formation energy.", "The hull is built from a list of measured and predicted phases of these elements, in the same method. Most of those were relaxed by a learned potential and then loosely by DFT, which in a few left the potential's cell as it was.", "In our tests the cohesive energies of 22 transition metals missed by 0.4 eV per atom on average, and a compound carries its elements' errors in proportion.", "The states at the Fermi level are averaged over about 0.1 eV.", "A label such as Sc1 counts that element's sites, in the structure's order.", "The formation energy is relative to hcp Sc (ferromagnetic in r²SCAN, unlike the real metal; the moments lower that metal by about 40 meV per Sc atom), fcc Au and fcc Al."], "values": {"formation_energy_eV_per_atom": -0.634, "energy_above_hull_meV_per_atom": 43, "cohesive_energy_eV_per_atom": 4.34, "band_gap_eV": 0.0, "states_at_fermi_level_per_eV_per_atom": 0.56, "unenhanced_sommerfeld_coefficient_mJ_per_K2_per_mol_of_atoms": 1.32, "density_g_per_cm3": 5.53, "volume_Å3_per_atom": 18.41, "magnetic_order": "none", "formation_energy_with_spin_orbit_eV_per_atom": -0.647, "band_gap_with_spin_orbit_eV": 0.0, "states_at_fermi_level_with_spin_orbit_per_eV_per_atom": 0.56, "dimensions_of_bonding": 3, "is_polar": true, "nearest_neighbours_Å": {"Au–Al": 2.55, "Al–Al": 2.58, "Sc–Al": 3.01}, "neighbours": {"Sc1": "10 Al (4 at 3.02, 2 at 3.03 and 4 at 3.05 Å), 2 Au at 3.05 Å and 2 Sc at 3.23 Å", "Sc2": "8 Al (4 at 3.01, 2 at 3.02 and 2 at 3.03 Å), 4 Au at 3.04 Å and 2 Sc at 3.23 Å", "Au": "3 Al at 2.55 Å, 6 Sc (4 at 3.04 and 2 at 3.05 Å) and 2 Au at 3.23 Å", "Al1": "1 Au at 2.55 Å, 4 Al (2 at 2.58 and 2 at 3.23 Å) and 6 Sc (4 at 3.01 and 2 at 3.03 Å)", "Al2": "5 Al (3 at 2.58 and 2 at 3.23 Å) and 6 Sc at 3.02 Å", "Al3": "2 Au at 2.55 Å, 3 Al (1 at 2.58 and 2 at 3.23 Å) and 6 Sc (2 at 3.03 and 4 at 3.05 Å)"}, "lowest_mixture_of_other_formulas": [{"formula": "ScAl2", "space_group": "Fd-3m", "share_of_atoms": 0.5, "formation_energy_eV_per_atom": -0.53, "structure_is_from": "the Materials Project"}, {"formula": "ScAuAl", "space_group": "P-62c", "share_of_atoms": 0.5, "formation_energy_eV_per_atom": -0.824, "structure_is_from": "the Materials Project"}], "energy_above_that_mixture_meV_per_atom": 43}, "structure": {"cell": {"a": 3.23, "b": 4.445, "c": 7.694}, "sites": [["Sc", "1a", 0, 0, 0], ["Sc", "1b", 0, 0.5, 0.4937], ["Au", "1c", 0.5, 0, 0.664], ["Al", "1c", 0.5, 0, 0.3325], ["Al", "1d", 0.5, 0.5, 0.1624], ["Al", "1d", 0.5, 0.5, 0.8275]], "relaxed_in": "r²SCAN", "before_relaxation": {"source": "a calculated one, made by putting other elements into a structure from the Materials Project or the Crystallography Open Database and relaxing it with the learned potential PET-OMat", "space_group": "Pmm2", "cell": {"a": 3.245, "b": 4.465, "c": 7.723}, "sites": [["Sc", "1a", 0, 0, 0], ["Sc", "1b", 0, 0.5, 0.4916], ["Au", "1c", 0.5, 0, 0.6634], ["Al", "1c", 0.5, 0, 0.3316], ["Al", "1d", 0.5, 0.5, 0.1615], ["Al", "1d", 0.5, 0.5, 0.8263]]}}, "notes_on_the_results": {"notes": ["Another structure of this formula, one from Alexandria in space group P6_3/mmc, lies 22 meV per atom below the crystal. That structure has a formation energy of −0.656 eV per atom and 17.8 Å³ per atom, and is listed with 12 atoms in its primitive cell. On its own mesh of k-points, that structure's gap is zero in r²SCAN.", "No lower state came from starting with parallel or opposed spins."]}, "run_times": {"relaxation_and_ground_state": ["The learned potential PET-MAD, first guess at the structure, which DFT may not use (6 atoms): 13 s on 4 vCPUs (AMD EPYC).", "Our DFT code, r²SCAN single point, 11 runs: from 7 s (6 atoms, 105 k-points, spin-polarised) to 34 s (12 atoms, 160 k-points, spin-polarised, light settings) on 4 vCPUs, summing to 3.2 min.", "Our DFT code, r²SCAN single point (12 atoms, 144 k-points, spin-polarised, light settings): 10 s on 16 vCPUs (AMD EPYC).", "Our DFT code, r²SCAN relaxation (6 atoms, 336 k-points, 4 steps): 16 s on 4 vCPUs (AMD EPYC 9R45).", "Our DFT code, r²SCAN single point with band energies (6 atoms, 392 k-points, bands at 332 k-points): 3 s on one H100 GPU.", "Our DFT code, r²SCAN single point with density of states (6 atoms, 216 k-points, 1,728-point k-mesh for the density of states): 21 s on 4 vCPUs (Intel Xeon 6975P-C).", "Our DFT code, r²SCAN+SOC single point with density of states (6 atoms, 216 k-points, 1,728-point k-mesh for the density of states): 3 s on one H100 GPU.", "Together these used 19 vCPU-minutes and 7 s of an H100."]}}